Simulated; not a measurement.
{"formula": "Ni3Bi4", "space_group": "C2/m", "property": "plasma frequency and Fermi velocity", "method": {"name": "r²SCAN", "program": "The DFT code and BoltzTraP2 26.3.1", "known_error": "In our tests on 28 metals, its plasma frequencies missed the measured ones by 13% in the median and were mostly too high, most of all in the magnets Fe and FeSn, at 1.7 and 2.6 times the measured."}, "notes": ["BoltzTraP2 interpolated the bands from 1113 irreducible k-points. The sums over the Fermi surface are at 300 K, without spin–orbit coupling. The plasma frequency is Drude's, unscreened. All electrons are taken to have one mean free path λ, which isn't calculated. Correlations that make electrons heavier are left out."], "values": {"plasma_frequency_eV": 4.91, "rms_fermi_velocity_1e5_m_per_s": 5.86, "resistivity_times_mean_free_path_1e-16_ohm_m2": 12.9, "lowest_plasma_frequency_eV": 3.78, "highest_plasma_frequency_eV": 5.76, "resistivity_times_mean_free_path_along_best_axis_1e-16_ohm_m2": 10.1, "resistivity_times_mean_free_path_along_worst_axis_1e-16_ohm_m2": 19.6}, "structure": {"cell": {"a": 12.742, "b": 4.035, "c": 6.939, "beta": 122.19}, "sites": [["Ni", "2a", 0, 0, 0], ["Ni", "4i", 0.2454, 0, 0.2491], ["Bi", "4i", 0.1308, 0, 0.4718], ["Bi", "4i", 0.3745, 0, 0.0451]], "relaxed_in": "r²SCAN", "starting_structure": "a calculated one from the Open Quantum Materials Database"}, "ground_state": {"method": "r²SCAN", "program": "dft", "energy_above_hull_meV_per_atom": 16, "magnetic_order": "none"}, "notes_on_the_results": {"notes": ["The plasma frequency is 5.76 eV along b, 4.99 at 3° from c and 3.78 at 3° from the normal to the bc plane, with a root mean square of 4.91. On their own k-mesh, these sums have 0.58 states per eV and atom at the Fermi level.", "The resistivity times λ is 10.1 × 10⁻¹⁶ Ω m² along b, 12.0 at 6° from c and 19.6 at 6° from the normal to the bc plane, with a harmonic mean of 12.9."]}, "run_times": {"this_property": ["r²SCAN single point with band energies, 5 runs (7 atoms, 288 k-points): from 12 s (bands at 152 k-points) to 22 s (bands at 1,113 k-points) on 16 vCPUs (AMD EPYC), summing to 77 s.", "BoltzTraP2, band interpolation and Boltzmann transport, 3 runs (7 atoms, 6 bands): from 11 s (152 irreducible k-points) to 17 s (1,113 irreducible k-points) on 4 vCPUs (AMD EPYC), summing to 41 s.", "Together these used 23 vCPU-minutes."]}}